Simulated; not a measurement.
{"formula": "Sc3RhO6", "space_group": "R-3", "property": "refractive index and optical absorption", "method": {"name": "r²SCAN by independent particles, moved to HSE06's gap, without excitons, local fields, phonons or spin–orbit coupling", "program": "dft", "known_error": "In our tests on 54 crystals with direct gaps over 1.2 eV, it missed the refractive index measured below the gap by 3% on average, while Abbe numbers were about a quarter too high, and absorption near the edge was often only half the measured."}, "notes": ["If this gap lies between the filled and the empty d levels of Rh, excitations within that shell can absorb light far below it.", "The onsets share the error of HSE06's gap. In our tests on 13 compounds of Ru, Rh or Os without moments, to which it gave under 2.3 eV, HSE06's gap was always wider than the measured one, by 0.35 eV on average.", "Coordinates of k are in the reciprocal axes of the conventional cell.", "The remaining notes are on the crystal's structure and ground state.", "In our tests on compounds of Rh, Ir, Pd, Pt or Au with oxygen or a halogen, the gap in r²SCAN was typically 30 to 50% narrower than HSE06's, which may itself be too wide."], "structure": {"cell": {"a": 8.832, "c": 10.318}, "sites": [["Sc", "18f", 0.0429, 0.2665, 0.2051], ["Rh", "3a", 0, 0, 0], ["Rh", "3b", 0, 0, 0.5], ["O", "18f", 0.0226, 0.2135, 0.4009], ["O", "18f", 0.0278, 0.1871, 0.8724]], "relaxed_in": "r²SCAN", "starting_structure": "a calculated one from the Alexandria database"}, "values": {"refractive_index_at_long_wavelengths": 2.12, "electronic_permittivity": 4.5, "refractive_index_at_589_nm": 2.17, "refractive_index_at_589_nm_by_polarisation": {"across c": 2.18, "along c": 2.17}, "birefringence_at_long_wavelengths": 0.012, "birefringence_at_589_nm": 0.012, "abbe_number": 30, "onset_of_direct_absorption_at_1_per_μm_eV": 4.02, "onset_above_band_gap_eV": 0.17, "onset_of_direct_absorption_at_10_per_μm_eV": 4.67, "direct_absorption_at_589_nm_per_μm": 0, "efficiency_of_an_ideal_solar_cell_0.5_μm_thick_by_direct_absorption_percent": 0.0}, "ground_state": {"method": "r²SCAN", "program": "dft", "energy_above_hull_meV_per_atom": 5, "magnetic_order": "none"}, "notes_on_the_results": {"notes": ["Every transition is moved up by 1.57 eV, which makes the least direct gap 3.85 eV, as in HSE06. That is also its band gap.", "The transition across r²SCAN's least direct gap, at the zone-boundary point k = (0.5, 0.5, 0), is forbidden or nearly so: its Kane energy 2|p|²/m is under 0.01 eV. The first transition at that point whose mean Kane energy is 1 eV or more lies 2.59 eV higher.", "The polarisations' onsets lie close together: their spread, from where one reaches 1 per μm to where all do, is 0.03 eV.", "Up to 11 eV, the mean ε₂, smoothed, has peaks of 1.1 at 4.8 eV, 8.5 at 6.7 eV, 7.5 at 8.5 eV and 6.6 at 10.4 eV."]}, "run_times": {"this_property": ["HSE06 single point with band energies (20 atoms, 54 k-points, bands at 2 k-points): 35 s on 16 vCPUs (AMD EPYC).", "r²SCAN single point with independent-particle optics, 2 runs (20 atoms, 81 k-points): 20 s (1 k-point for the optics, 68 empty bands) and 6.5 min (94 empty bands) on 4 vCPUs (AMD EPYC).", "Together these used 37 vCPU-minutes."]}}